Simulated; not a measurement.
{"step": "Ir(CO)3* → Ir(CO)2* + CO*", "face": "IrAl(110)", "about": "Part of a network of reactions for the thermal atomic layer deposition of IrAl on itself. The slab was cut from the crystal at rev-vdW-DF2's lattice (a = 3.006 Å), and is 6.5 Å thick, with its lowest 50% of atoms held and Al and Ir outermost. In rev-vdW-DF2 it had the lowest surface energy, by only 1 to 3%, of 8 endings of 5 low-index faces that aren't polar, each in its smallest cell, at chemical potentials midway between those of the film's equilibria with its two neighbouring solids. In rev-vdW-DF2's tests of this slab with Cl, CO and an adatom, a finer k-mesh than the energies' moved an energy of adsorption by up to 0.04 eV (2.2%), a wider cell (where the site was the same) by 0.02 eV (1.0%), and more held layers by 0.08 eV (4.1%), where the percentages are of those energies' mean size.", "method": "Plane-wave PAW DFT in our DFT code. rev-vdW-DF2 made the structures and vibrations, from starts that learned potentials proposed, and r²SCAN+rVV10, optB88-vdW and RPBE are single points on those structures. optB88-vdW is close kin to rev-vdW-DF2, so their agreement shows little, and RPBE has no dispersion, so it binds large fragments too weakly. A star marks what is adsorbed. Each fragment is alone in its cell on a clean face, where a film that grows is crowded and rough. Energies are electronic, with no zero-point energy unless they say so. The slab is Al32Ir32, with its lowest 32 atoms held, in a cell of 1.02 nm² by 25 Å, with a dipole correction. Its k-mesh is 2×2 shifted for structures and 3×3 for energies, which are extrapolated from a Gaussian smearing of 0.2 eV. Each energy had a search for lower electronic states. rev-vdW-DF2's also tested for a magnet, and the other methods have spin only where it found one. Wavenumbers are with the slab held still, so by the reduced mass the stretch of a bond to one of its atoms is too low, by up to about half where that atom is much the lighter. Reactants and products are each at their lowest found, and apart, from runs that aren't among those timed here. Atoms count as bonded within 1.22 times the sum of their covalent radii plus 0.1 Å, and hollows of different stacking aren't told apart.", "search": "The learned potential PET-MAD began 18 scans and 40 guesses with the bonds half made, and refined the lowest, which it also tried at 24 other places. Another learned potential climbed from 32 copies of the lowest tops. DFT tried 2 of the lowest paths, and a lower one may exist. Moves between sites and conformers are taken to be faster than the step. One calculator jumped between all these structures, which is the likely cause of any warning on its trajectory's energy.", "known_errors": ["Against 15 barriers of small molecules on Ru, Rh, Ir and NiAl, derived from measurements (three are those of functionals that match molecular beams, one of them RPBE), the mean absolute error was 0.41 eV (46% of the mean size) in rev-vdW-DF2, 0.50 (55%) in r²SCAN+rVV10, 0.35 (39%) in optB88-vdW and 0.16 (18%) in RPBE. On average rev-vdW-DF2 put the 7 from the gas 0.56 eV (77%) too low, the 5 splittings on the surface 0.29 eV (31%) too low and the 3 recombinations 0.28 eV (22%) too high. In rev-vdW-DF2, 29 differences between them of over 0.2 eV (0.87 on average) were 58% off, and 86% had the right sign. So rev-vdW-DF2 missed our pass mark (0.2 eV and 25%, with differences under 50% off and 85% right in sign). RPBE met it. Trends between faces are barely tested. No measured case had a halogen, a precursor or a large ligand, or was on Mo or a silicide.", "In all 26 whole reactions that were checked against tabulated enthalpies (of metal halides, carbonyls and RuO₄), all four methods put the way from the gaseous precursor to the film too far uphill, by a mean 1.6 to 1.9 eV a molecule (47% to 57% of the mean size). Their spread doesn't show this error, and how it's shared among the steps is unknown.", "A random 162 steps were searched again on PET-MAD alone, about three times as hard and from another seed. In rev-vdW-DF2 its top was over 0.1 eV lower (about 14% of a typical barrier) in 24, and that much higher in 11. Only 10 of the lower ones were converged saddles that lead to the products, and those were at most 0.5 eV lower.", "As a test of the program alone, VASP made r²SCAN+rVV10 single points on the same structures for 1099 steps of smaller fragments without spin. Its barriers differed from our DFT code's by a mean 0.004 eV (0.6% of their mean size), and by at most 0.03."], "outcome": "The top is a saddle that was converged on DFT's forces, with a negative curvature along its mode. DFT relaxations from its two sides gave the structures before and after it. Those could stop at 0.05 eV/Å, so either may be a shelf and no true minimum.", "top_above_the_reactants_eV": {"rev-vdW-DF2": 0.12, "r²SCAN+rVV10": 0.09, "optB88-vdW": 0.11, "RPBE": 0.1, "range": "0.03 eV, 29% of their mean size (0.03 eV without RPBE)"}, "reaction_energy_eV": {"rev-vdW-DF2": -0.51, "r²SCAN+rVV10": -0.62, "optB88-vdW": -0.56, "RPBE": -0.68, "range": "0.17 eV, 29% of their mean size (0.11 eV without RPBE)", "signs": "agree"}, "rates": {"about": "By transition-state theory, at kT/h over the highest in free energy of the top and the two sides, with no tunnelling, diffusion or count of equivalent paths. Where two fragments meet, a constant is per site, and is to be multiplied by both coverages. The adsorbate's atoms vibrate harmonically on a rigid slab, with imaginary modes and those under 50 cm⁻¹ raised to that, which understates the entropy of what is loosely bound.", "°C": [200, 300, 400], "forward": {"rev-vdW-DF2_zero_point_change_to_the_top_eV": -0.01, "rev-vdW-DF2_prefactor_over_the_top_at_300_°C_per_s": "4.0e+12", "log10_rate_constant_per_s": {"rev-vdW-DF2": [11.4, 11.6, 11.8], "r²SCAN+rVV10": [11.7, 11.9, 12.0], "optB88-vdW": [11.5, 11.7, 11.9], "RPBE": [11.6, 11.8, 12.0], "range": [0.3, 0.3, 0.2], "range_without_RPBE": [0.3, 0.3, 0.2]}}, "backward": {"rev-vdW-DF2_zero_point_change_to_the_top_eV": -0.02, "rev-vdW-DF2_prefactor_over_the_top_at_300_°C_per_s": "6.2e+11", "log10_rate_constant_per_s": {"rev-vdW-DF2": [5.3, 6.5, 7.2], "r²SCAN+rVV10": [4.5, 5.7, 6.6], "optB88-vdW": [4.9, 6.1, 6.9], "RPBE": [3.7, 5.1, 6.1], "range": [1.6, 1.4, 1.1], "range_without_RPBE": [0.8, 0.8, 0.6]}}}, "in_rev-vdW-DF2": {"apart": {"Ir(CO)3*": "Ir to 2 Al and 2 Ir; C to 1 Ir (×2)", "Ir(CO)2*": "Ir to 2 Al and 2 Ir", "CO*": "C to 1 Ir"}, "along_the_path": {"before": {"eV_against_the_top_on_the_structures_mesh": -0.12, "parting_Ir1–C6_Å": 2.07, "bonded": "Ir to 2 Al and 2 Ir; C to 1 Ir (×2)"}, "top": {"eV_against_the_top_on_the_structures_mesh": 0.0, "parting_Ir1–C6_Å": 2.55, "bonded": "Ir to 2 Al and 2 Ir; C to 1 Ir (×2)"}, "after": {"eV_against_the_top_on_the_structures_mesh": -0.08, "parting_Ir1–C6_Å": 3.05, "bonded": "Ir to 2 Al and 2 Ir; C to 1 Ir (×2)"}}, "at_the_top": {"bonds_to_the_slab_Å": {"Ir1–Al(s)": [2.42, 2.59], "Ir1–Ir(s)": [2.76, 2.93], "C2–Ir(s)": [2.15], "C6–Ir(s)": [1.91]}, "own_bonds_Å": {"Ir1–C2": 1.95, "C2–O3": 1.18, "Ir1–C4": 1.9, "C4–O5": 1.15, "C6–O7": 1.17}, "bader_charge_e": -1.11, "bader_charges_e": {"Ir1": -0.45, "C2": 0.8, "O3": -1.1, "C4": 0.96, "O5": -1.08, "C6": 0.85, "O7": -1.1}, "work_function_eV": {"clean": 5.22, "with_it": 5.8}, "d_band_centre_of_the_bonded_atoms_when_clean_eV": -1.69, "largest_move_of_a_slab_atom_Å": 0.22, "wavenumbers_cm-1": "70i 37 52 60 66 98 119 132 202 305 372 390 436 449 466 470 490 525 1790 1898 2023", "structure_Å": "Ir1 0.00 0.00 1.80; C2 -1.56 1.15 2.02; O3 -2.28 1.64 2.82; C4 -0.04 -0.91 3.46; O5 -0.15 -1.47 4.46; C6 2.27 -1.14 1.86; O7 2.83 -1.26 2.88; Al(s) 1.16 1.37 -0.08; Al(s) -0.76 -1.37 -0.05; Ir(s) -1.51 1.28 -0.13; Ir(s) 1.98 -1.18 -0.03"}}, "run_times": ["a search for a fragment's poses with the learned potential PET-MAD (71 atoms): 555 s on 16 vCPUs (AMD EPYC).", "a search for a step's saddles with the learned potential PET-MAD (71 atoms): 526 s on 16 vCPUs (AMD EPYC).", "rev-vdW-DF2 search for a saddle and its ends in our DFT code, with the learned potential PET-MAD choosing the steps, 2 runs (71 atoms): 329 to 1,049 s each on 16 vCPUs (Intel Xeon).", "rev-vdW-DF2 relaxation of a slab in our DFT code (64 atoms): 18 s on 16 vCPUs (AMD EPYC).", "rev-vdW-DF2 single point on a slab in our DFT code, with a search for lower electronic states, 3 runs (64 to 71 atoms): 13 to 211 s each on 16 vCPUs (AMD EPYC).", "r²SCAN+rVV10 single point on a slab in our DFT code, with a search for lower electronic states, 2 runs (64 to 71 atoms): 79 to 366 s each on 16 vCPUs (AMD EPYC, Intel Xeon).", "optB88-vdW single point on a slab in our DFT code, with a search for lower electronic states, 2 runs (64 to 71 atoms): 30 to 41 s each on 16 vCPUs (AMD EPYC).", "RPBE single point on a slab in our DFT code, with a search for lower electronic states, 2 runs (64 to 71 atoms): 19 to 84 s each on 16 vCPUs (AMD EPYC, Intel Xeon).", "searches for saddles and their ends with a learned potential, and not DFT (71 atoms): 12 s on one shared H100.", "rev-vdW-DF2 force constants of an adsorbate by finite differences in our DFT code, 2 runs (71 atoms): 207 to 246 s each on 16 vCPUs (AMD EPYC)."]}